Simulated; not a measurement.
{"formula": "BaLu2O4", "space_group": "Pnma", "property": "core-level shift in X-ray photoemission", "of": {"line": "Lu 4d", "reference": "lutetium, in space group 194"}, "method": {"name": "r²SCAN without spin–orbit coupling, with a core electron taken out of one atom in a supercell of 84 atoms, and the valence electrons relaxed (ΔSCF). Our own script subtracts the reference crystal's result", "program": "VASP 6.6.1, with our DFT code and pydefect 0.10.1 for a charged supercell's images", "known_error": "We have set no line of Lu against a measurement, and it may miss by more than other elements' did. In our tests on 16 lines of oxides with a gap, 11 shifts were 0.4 to 1.5 eV above the measured ones, by 1.1 on average, and the others, which were Ti's and those of the narrow-gap Bi₂O₂Se, were up to 0.8 below them."}, "notes": ["The hole leaves the supercell charged. The screening part includes a correction of +0.46 eV for its periodic images, with the electrons' permittivity of 4.1 to 4.2 that our DFT code gives in r²SCAN.", "Counted from the valence band's top, as the known error's measurements of such crystals are too, a shift tells as much of that top as of the atom's charge. Counted from the Fermi level, as most spectra are, the line would lie higher by up to that top's real distance from the conduction band. The top is r²SCAN's, whose error differs between kinds of state, so a small shift between two crystals with unlike tops may be the functional's.", "The f states of Lu are treated as ordinary bands, without spin–orbit coupling or a correction for their correlation. If they lie at the valence band's top, the energy, which is counted from there, is less sure than usual.", "The sites of Lu are numbered as the structure lists them, and a value without a site is the mean over its atoms.", "A positive shift is a higher binding energy than the reference's. The initial-state part is from the level's depth in the ground state, and the screening part is positive where the hole is screened less well than in the reference. Satellites, vibrations and surfaces are left out.", "The level's depth is from the crystal's own cell, and the screening part from two runs of the supercell with the same settings, with the hole and without. There the hole's atom is a species of its own, and the others may have softer PAW files.", "The reference was calculated at its structure as relaxed in r²SCAN.", "The remaining notes are on the crystal's structure and ground state.", "The gap in r²SCAN is typically 20 to 30% too narrow, by our tests."], "caution": "The crystal's structure or ground state is in some doubt; see the notes after the results.", "structure": {"cell": {"a": 10.3, "b": 3.379, "c": 11.931}, "sites": [["Ba", "4c", 0.2464, 0.25, 0.1499], ["Lu", "4c", 0.0724, 0.25, 0.3897], ["Lu", "4c", 0.0781, 0.25, 0.8922], ["O", "4c", 0.07, 0.25, 0.5738], ["O", "4c", 0.2907, 0.25, 0.8461], ["O", "4c", 0.3865, 0.25, 0.5179], ["O", "4c", 0.4805, 0.25, 0.2825]], "relaxed_in": "r²SCAN", "starting_structure": "a calculated one from the Materials Project"}, "values": {"binding_energy_shift_eV": -1.43, "initial_state_part_eV": -3.39, "screening_part_eV": 1.96, "binding_energy_shift_by_site_eV": {"Lu1": -1.35, "Lu2": -1.51}, "initial_state_part_by_site_eV": {"Lu1": -3.31, "Lu2": -3.47}, "screening_part_by_site_eV": {"Lu1": 1.96, "Lu2": 1.96}, "counted_from": "the valence band's top", "reference_counted_from": "the Fermi level"}, "ground_state": {"method": "r²SCAN", "program": "our DFT code", "energy_above_hull_meV_per_atom": 0, "magnetic_order": "none"}, "notes_on_the_results": {"notes": ["Only the shift is given, since we have no measured line of the reference to set a scale.", "The remaining notes are on the crystal's structure and ground state.", "Learned potentials relaxed some other structures of this formula and put them higher, and DFT didn't calculate them, so one may still be lower."]}, "run_times": {"this_property": ["Our DFT code, r²SCAN DFPT permittivity and Born charges with their ground state (28 atoms, 24 k-points, 160-point k-mesh for the field's response in a reduced basis): 6.8 min on 16 vCPUs (AMD EPYC).", "pydefect, image-charge correction: 2 s on 4 vCPUs (AMD EPYC).", "Its runs, timed or not, include those on its reference."]}}